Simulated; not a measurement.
{"formula": "Mg4PdPt3", "space_group": "R-3m", "property": "electric field gradients and quadrupole couplings", "method": {"name": "r²SCAN", "program": "dft", "known_error": "In our tests on 74 crystals, 83 quadrupole couplings of various elements lay typically 10% from the measured ones, and within 25% four times in five, though small ones can be far off."}, "notes": ["Spin–orbit coupling is left out, which can move the gradients at and beside Pt. In our tests it moved some heavy elements' by next to nothing, and Bi's in Bi₂Se₃ by over half."], "caution": "Some of these results are doubtful; see the notes after them.", "values": {"sites": null}, "structure": {"cell": {"a": 4.442, "c": 21.745}, "sites": [["Mg", "6c", 0, 0, 0.1251], ["Mg", "6c", 0, 0, 0.3751], ["Pd", "3a", 0, 0, 0], ["Pt", "3b", 0, 0, 0.5], ["Pt", "6c", 0, 0, 0.2501]], "relaxed_in": "r²SCAN", "starting_structure": "a calculated one from the Alexandria database"}, "ground_state": {"method": "r²SCAN", "program": "dft", "energy_above_hull_meV_per_atom": 17, "magnetic_order": "none"}, "notes_on_the_results": {"notes": ["The gradients are for atoms at rest. Vzz is the tensor's principal value of largest size, in 10²¹ V/m², and η its asymmetry. A site's number counts its element's sites in the structure's order. None is given as a value, since a gradient at Pt didn't settle.", "The gradient at Pt1 didn't settle, since its Vzz of about +0.14 changes by 0.12 on a coarser mesh of k-points.", "The gradient at Pt2 didn't settle, since its Vzz of about +0.09 changes by 0.05 on a coarser mesh of k-points.", "Vzz at other sites: Mg1 +0.26, Mg2 −0.27, Pd −0.05.", "At another element's site that isn't called unsure, a coarser mesh of k-points may change the gradient by up to a quarter, or by 0.04 × 10²¹ V/m² where it is small."]}, "run_times": {"this_property": ["r²SCAN single point with electric field gradients (8 atoms, 4,000 k-points, 800 eV cutoff): 30 s on 16 vCPUs (AMD EPYC).", "r²SCAN single point with electric field gradients (8 atoms, 1,372 k-points, 800 eV cutoff): 38 s on 4 vCPUs (AMD EPYC).", "Together these used 11 vCPU-minutes."]}}